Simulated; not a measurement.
{"formula": "CsBiGeS4", "space_group": "P2_1/c", "property": "the gap, split-off energies, and Rashba and valley splittings of an insulator", "method": {"name": "a study of the band edges with spin–orbit coupling, starting from the crystal as relaxed in r²SCAN+rVV10", "program": "dft", "settings": {"functional": "r2SCAN"}, "run_in": "r²SCAN with spin–orbit coupling", "as_run": ["The DFT code calculated the crystal again in r²SCAN with spin–orbit coupling, self-consistently and with no atom moved."], "in_general": "The DFT code finds the band edges self-consistently with spin–orbit coupling, on the ground state's structure. A Rashba or other linear coefficient is half the slope at which the spins' branches part, from where time reversal joins them. In r²SCAN, split-off energies lie typically 5% under the measurements in Carrier and Wei (arXiv:cond-mat/0403409). One giant Rashba splitting matches Sakano's photoemission (arXiv:1205.3005). The gaps are too narrow. The DFT code gives the levels and spins. Our own scripts take their differences and slopes, and take the crystal field out of a split-off energy by Hopfield's model."}, "notes": ["The DFT code calculated the crystal again in r²SCAN with spin–orbit coupling, self-consistently and with no atom moved.", "The crystal has an inversion, which with time reversal keeps every level twofold, so no band's spins are split."], "values": {"band_gap_with_spin–orbit_coupling_in_r²SCAN_in_eV": 1.76, "split-off_energy_of_the_valence_edge_in_r²SCAN_in_eV": null, "spin_splitting_at_the_valence_edge_in_r²SCAN_in_meV": 0, "linear_coefficient_of_the_valence_edge's_spin_splitting_in_r²SCAN_in_eV_Å": 0, "share_of_Rashba's_pattern_in_the_valence_edge's_spins_in_r²SCAN_in_%": 0, "share_of_the_valence_edge's_spins_on_one_axis_in_r²SCAN_in_%": null, "overall_share_of_the_valence_edge's_spins_on_one_axis_in_r²SCAN_in_%": null, "split-off_energy_of_the_conduction_edge_in_r²SCAN_in_eV": null, "spin_splitting_at_the_conduction_edge_in_r²SCAN_in_meV": 0, "linear_coefficient_of_the_conduction_edge's_spin_splitting_in_r²SCAN_in_eV_Å": 0, "share_of_Rashba's_pattern_in_the_conduction_edge's_spins_in_r²SCAN_in_%": 0, "share_of_the_conduction_edge's_spins_on_one_axis_in_r²SCAN_in_%": null, "overall_share_of_the_conduction_edge's_spins_on_one_axis_in_r²SCAN_in_%": null, "valley_splitting_of_the_valence_edge_in_r²SCAN_in_meV": 0}, "structure": {"cell": {"a": 6.543, "b": 6.847, "c": 18.995, "beta": 111.41}, "sites": [["Cs", "4e", 0.2103, 0.2523, 0.4667], ["Bi", "4e", 0.3166, 0.7054, 0.2766], ["Ge", "4e", 0.1228, 0.2267, 0.6621], ["S", "4e", 0.1471, 0.1689, 0.7806], ["S", "4e", 0.2267, 0.7547, 0.4096], ["S", "4e", 0.3127, 0.5157, 0.1402], ["S", "4e", 0.3007, 0.008, 0.1496]], "relaxed_in": "r²SCAN+rVV10", "starting_structure": "a measured one from the Crystallography Open Database"}, "notes_on_the_results": {"notes": ["Band gap with the coupling: 1.76 eV, indirect, from a point near k = (0.21, 0.17, 0.21) to the zone-boundary point k = (0.5, 0, −1), against 2.13 eV without it. Here k is in the reciprocal axes of the conventional cell.", "Without the coupling, neither edge is a threefold level that lies clear of the other bands, so no split-off energy is given."]}, "run_times": {"this_calculation": ["r²SCAN single point (28 atoms, 12 k-points): 18 s on 4 vCPUs (Intel Xeon).", "r²SCAN single point (28 atoms, 60 k-points): 11 s on 16 vCPUs (AMD EPYC).", "r²SCAN single point with band energies, 2 runs (28 atoms, 12 k-points): 23 s (bands at 27 k-points) and 27 s (bands at 58 k-points) on 16 vCPUs.", "r²SCAN+SOC single point with band energies (28 atoms, 12 k-points, with a search for the band edges over many further k-points): 33 s on 16 vCPUs (AMD EPYC).", "Together these used 26 vCPU-minutes."]}}